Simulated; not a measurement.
{"formula": "Gd3CuSnS7", "space_group": "P6_3", "property": "lattice thermal conductivity", "of": {"temperature_K": 300}, "method": {"name": "the phonons' Boltzmann equation with three-phonon, four-phonon and isotope scattering but none by spins, and wave-like tunnelling between branches, on forces from r²SCAN", "program": "The DFT code, phono3py 4.13 and FourPhonon 1.3, with our own scripts for the force constants", "known_error": "In our test of r²SCAN near 300 K on 44 crystals that are bonded in three dimensions, it lay typically 13% above single crystals' measured values and 50% above polycrystals', and one in ten was off by a factor of 2. None of those was a metal or a magnet, or held hydrogen."}, "notes": ["The crystal is taken as perfectly ordered, and any mixing of its elements on one kind of site, as in a solid solution, would usually lower the conductivity, and greatly if their masses differ widely.", "The conductivity is a mean over directions, for the perfect lattice as it is at 0 K, whether or not that survives to this temperature.", "The force constants were fitted to the forces in 58 randomly displaced supercells, with Born charges found by perturbation theory with PBEsol, on the crystal as relaxed in that.", "The strongest bonds set the cubic forces' share, which says little of a loosely held atom.", "The carriers' medians are weighted by the heat that each mode carries, and that of the free path needn't be the product of the other two. These medians follow whichever modes still carry the heat, so more scattering can raise them.", "Branches are counted from the lowest at each wavevector.", "The phonons' mesh has 225 wavevectors, and a listed mode's share of the heat is that of all its equivalent wavevectors together. The modes nearest Γ also stand for the longer waves that the mesh misses, so their shares, and those of the lowest frequencies, depend on the mesh.", "Tunnelling between branches is in the conductivity, and is left out of the shares of the heat and of the medians.", "An element's sites are numbered in the order in which the structure lists them.", "The heat capacity and the diffusivity too are the vibrations' alone.", "Wavevectors q are in the reciprocal axes of the conventional cell.", "The values leave out spin–orbit coupling.", "The remaining notes are on the crystal's structure and ground state.", "The gap in r²SCAN is typically 20 to 30% too narrow, by our tests.", "r²SCAN can choose the wrong magnetic order, or give one to a crystal that really has none."], "caution": "The crystal's structure or ground state is in some doubt; see the notes after the results.", "values": {"conductivity_W_per_m_K": 1.1, "conductivity_by_axis_W_per_m_K": {"a": 1.0, "b": 1.0, "c": 1.4}, "isotopically_pure_conductivity_W_per_m_K": 1.1, "conductivity_in_100_nm_grains_W_per_m_K": 0.88, "conductivity_by_axis_within_one_100_nm_grain_W_per_m_K": {"a": 0.8, "b": 0.8, "c": 1.0}, "frequency_below_which_heat_is_carried_in_100_nm_grains_cm-1": {"50%": 36, "90%": 99}, "percent_of_heat_by_the_lowest_three_branches_in_100_nm_grains": 60, "lattice_thermal_diffusivity_mm2_per_s": 0.65, "isochoric_heat_capacity_MJ_per_m3_K": 1.75, "heat_carriers": {"median_free_path_nm": 23, "median_speed_km_per_s": 1.9, "median_lifetime_ps": 12, "percent_of_heat_capacity_that_carries_half_the_heat": 0.6}, "frequency_below_which_heat_is_carried_cm-1": {"50%": 33, "90%": 79}, "percent_of_heat_by_frequency_cm-1": {"0 to 20": 25, "20 to 40": 40, "40 to 60": 13, "60 to 80": 12, "80 to 100": 2, "100 to 120": 3, "over 120": 4}, "percent_of_heat_by_branch": {"1": 29, "2": 26, "3": 14, "4": 6, "5": 2, "6": 2, "7 to 72": 21}, "modes_that_carry_the_most_heat": [{"branch": 1, "at": "q = (1/5, 0, 0)", "equivalent_wavevectors": 6, "frequency_cm-1": 19, "speed_km_per_s": 2.3, "lifetime_ps": 30, "percent_of_heat": 7.0}, {"branch": 2, "at": "q = (1/5, 0, 0)", "equivalent_wavevectors": 6, "frequency_cm-1": 20, "speed_km_per_s": 2.3, "lifetime_ps": 25, "percent_of_heat": 5.6}, {"branch": 3, "at": "q = (1/5, 0, 0)", "equivalent_wavevectors": 6, "frequency_cm-1": 33, "speed_km_per_s": 3.2, "lifetime_ps": 12, "percent_of_heat": 5.5}, {"branch": 1, "at": "q = (1/5, 0, 1/9)", "equivalent_wavevectors": 12, "frequency_cm-1": 19, "speed_km_per_s": 1.8, "lifetime_ps": 24, "percent_of_heat": 5.4}, {"branch": 2, "at": "q = (1/5, 0, 1/9)", "equivalent_wavevectors": 12, "frequency_cm-1": 24, "speed_km_per_s": 2.2, "lifetime_ps": 16, "percent_of_heat": 5.3}, {"branch": 3, "at": "q = (0, 0, 1/9)", "equivalent_wavevectors": 2, "frequency_cm-1": 21, "speed_km_per_s": 3.5, "lifetime_ps": 36, "percent_of_heat": 4.8}, {"branch": 2, "at": "q = (0, 0, 1/9)", "equivalent_wavevectors": 2, "frequency_cm-1": 14, "speed_km_per_s": 2.4, "lifetime_ps": 63, "percent_of_heat": 3.7}, {"branch": 1, "at": "q = (0, 0, 1/9)", "equivalent_wavevectors": 2, "frequency_cm-1": 14, "speed_km_per_s": 2.3, "lifetime_ps": 61, "percent_of_heat": 3.5}], "heat_capacity_weighted_anharmonic_linewidth_percent_of_frequency": 2.2, "cubic_forces_at_classical_thermal_displacements_percent_of_harmonic": 19, "four_phonon_percent_of_heat_carrying_phonons_scattering": 9, "tunnelling_percent_of_conductivity": 14}, "structure": {"cell": {"a": 9.825, "c": 6.261}, "sites": [["Gd", "6c", 0.151, 0.3601, 0], ["Cu", "2a", 0, 0, 0.1086], ["Sn", "2b", "1/3", "2/3", 0.4331], ["S", "2b", "1/3", "2/3", 0.8132], ["S", "6c", 0.0836, 0.5622, 0.2573], ["S", "6c", 0.1133, 0.2588, 0.5777]], "relaxed_in": "r²SCAN", "starting_structure": "a calculated one from the Materials Project"}, "ground_state": {"method": "r²SCAN", "program": "dft", "energy_above_hull_meV_per_atom": 0, "magnetic_order": "ferrimagnetic", "kind_of_order_is_decided_in_this_method": false}, "notes_on_the_results": {"notes": ["The forces are those of the ferrimagnetic state that was calculated, at 0 K. Its spins then have less symmetry than the crystal, so the fit averages the force constants over their domains, and misses the harmonic forces by 0.6%. Heat that the spins carry is left out, and so is their scattering of phonons. That scattering would lower the lattice's part, above all where the spins are disordered. In our test at 300 K, MnF₂, MnO and MnTe, and NiO and Fe₂O₃ with a U, came out at 0.7 to 1.4 times their measured conductivities, but Cr₂O₃ at 3.4 times.", "The conductivity would be 11% higher without four-phonon scattering, and unchanged in the relaxation-time approximation.", "Our own correction for the longest sound waves, which phono3py's mesh samples poorly, gives 15% of the conductivity.", "The grains' walls are taken to scatter every phonon. The conductivity in grains includes 0.16 W/(m K) of tunnelling, which was calculated again with the walls' scattering added to the modes' widths. The values by axis within one grain include tunnelling.", "Tunnelling isn't calculated again for the mean values without four-phonon scattering and with one isotope of each element, but is held at 0.15 W/(m K).", "By the fitted force constants, the lowest optical mode at Γ is 37 cm⁻¹, moving the atoms mostly perpendicular to c, with 87% of its kinetic energy on Gd and 12% on S; and the lowest mode of the waves that double the cell, at M, is 37 cm⁻¹, moving the atoms mostly perpendicular to c, with 67% of its kinetic energy on Gd, 18% on S (10% on S2) and 15% on Sn. Under 40 cm⁻¹ the fit can be off by tens of cm⁻¹, and can hide a weak instability. A mode can be low because its atoms are heavy, so these shares needn't show which atom is held most loosely.", "A separate calculation of its harmonic spectrum, by frozen waves, found no imaginary mode at its own wavevectors.", "The remaining notes are on the crystal's structure and ground state.", "The magnetic order is undecided, since the lowest states are too close to rank with confidence."]}, "run_times": {"this_property": ["Drawing of randomly displaced supercells: 2 s on 4 vCPUs (Intel Xeon).", "r²SCAN single point, 62 runs (spin-polarised): from 30 s (72 atoms, 3 k-points) to 4.3 min (120 atoms, 12 k-points) on 16 vCPUs (AMD EPYC), summing to 69 min.", "PBEsol single point, 2 runs (24 atoms, spin-polarised): 22 s (36 k-points) and 30 s (96 k-points) on 16 vCPUs (AMD EPYC).", "PBEsol relaxation (24 atoms, 36 k-points, spin-polarised, 7 steps): 47 s on 16 vCPUs (AMD EPYC).", "PBEsol single point with band energies, 3 runs (24 atoms, 96 k-points, spin-polarised): from 42 s (bands at 33 k-points) to 83 s (bands at 74 k-points) on 16 vCPUs (AMD EPYC), summing to 3.0 min.", "PBEsol DFPT permittivity and Born charges with their ground state (24 atoms, 48 k-points, further k-points of its own for the field's response, spin-polarised): 3.1 min on 16 vCPUs (AMD EPYC).", "phono3py and FourPhonon, phonon Boltzmann transport with three-phonon scattering and randomly sampled four-phonon processes, after a fit of force constants to given forces (24 atoms, 225 three-phonon q-points): 3.0 min on 16 vCPUs (AMD EPYC).", "Together these used 21 vCPU-hours."]}}